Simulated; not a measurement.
{"formula": "LaIr2Si2", "space_group": "I4/mmm", "property": "electric field gradients and quadrupole couplings", "method": {"name": "r²SCAN", "program": "dft", "known_error": "These runs use's own PAW data, which differ from the ground state's."}, "notes": ["The gradients are for atoms at rest. Vzz is the tensor's principal value of largest size. A coupling is the size of eQVzz/h, for the isotope's tabulated quadrupole moment Q (Stone, IAEA, INDC(NDS)-0833, 2021).", "Spin–orbit coupling is left out, which can move the gradients at and beside Ir. In our tests it moved some heavy elements' by next to nothing, and Bi's in Bi₂Se₃ by over half."], "caution": "Some of these results are doubtful; see the notes after them.", "values": {"sites": {"La": {"Vzz_1e21_V_per_m2": -7.18, "asymmetry": 0.0, "isotope": "139La", "quadrupole_coupling_size_MHz": 35.8, "highest_NQR_line_MHz": 7.66}, "Ir": {"Vzz_1e21_V_per_m2": -7.27, "asymmetry": 0.0, "Vzz_axis": "along c", "isotope": "191Ir", "quadrupole_coupling_size_MHz": 143, "highest_NQR_line_MHz": 71.7}, "Si": {"Vzz_1e21_V_per_m2": 1.91, "asymmetry": 0.0}}}, "structure": {"cell": {"a": 4.124, "c": 10.385}, "sites": [["La", "2a", 0, 0, 0], ["Ir", "4d", 0, 0.5, 0.25], ["Si", "4e", 0, 0, 0.3703]], "relaxed_in": "r²SCAN", "starting_structure": "a measured one from the Crystallography Open Database"}, "ground_state": {"method": "r²SCAN", "program": "dft", "energy_above_hull_meV_per_atom": 0, "magnetic_order": "none"}, "notes_on_the_results": {"notes": ["By Löwdin's projections in the DFT code, Ir's d orbitals hold 8.06 electrons, and dxy + dx²−y² − (dxz + dyz)/2 − dz² is −0.15, with z along the axis of Vzz. These counts move charge from anions to cations, so they compare only between sites with like neighbours, and to about 0.03 electron. A positive imbalance makes Vzz more positive, but uneven p orbitals, which aren't counted, often outweigh it.", "The gradient at Ir is less sure than the known error says.", "At La and Si, a coarser mesh of k-points may change the gradient by up to a quarter, or by 0.04 × 10²¹ V/m² where it is small."]}, "run_times": {"this_property": ["r²SCAN single point with electric field gradients (5 atoms, 4,608 k-points): 29 s on 4 vCPUs (Intel Xeon).", "r²SCAN single point with electric field gradients on a coarser k-mesh as a check (5 atoms, 2,048 k-points): 24 s on 4 vCPUs (Intel Xeon).", "r²SCAN single point (5 atoms, 972 k-points): 7 s on 4 vCPUs (AMD EPYC).", "Together these used 4.0 vCPU-minutes."]}}